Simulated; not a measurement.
{"formula": "Sr(AsF6)2", "space_group": "I-42d", "property": "second-order optical susceptibility", "method": {"name": "r²SCAN perturbation theory to third order, for the electrons at low frequency with the ions held", "program": "The DFT code, with our own scripts for the figures over directions", "known_error": "In our tests on 17 crystals with gaps over 1.5 eV in r²SCAN, a main entry was typically 15% from the one measured with infrared light and at worst 3 times it, in NaNO₂, and small entries were far rougher."}, "notes": ["The response has local fields but no excitons, and keeps r²SCAN's own gap, which is about 6.7 eV on its k-mesh, though a mesh can miss the band edges.", "d is half of χ⁽²⁾, in Voigt's notation with x, y and z along a, b and c. Symmetry, and Kleinman's at low frequency, gives the entries that aren't listed, and all change sign in the inverted crystal.", "A powder's d is Kurtz and Perry's root mean square over orientations, which ignores phase matching. The largest d is a size, without its sign.", "Miller's ratio is the powder's d over the cube of the mean linear susceptibility.", "A direction in square brackets is a lattice vector's.", "The remaining notes are on the crystal's structure and ground state.", "The gap of a halide in r²SCAN is typically 25 to 35% too narrow, by our tests."], "caution": "Some of these results are doubtful; see the notes after them.", "values": {"powder_d_pm_per_V": 0.01, "largest_d_with_pump_and_harmonic_polarised_alike_pm_per_V": 0.01, "light_polarised_for_that_d": "along [221]", "d_pm_per_V": {"d14": 0.01}, "refractive_indices_for_light_polarised": {"across c": 1.322, "along c": 1.339}, "miller_ratio_pm_per_V": 0.019}, "structure": {"cell": {"a": 7.994, "c": 16.248}, "sites": [["Sr", "4a", 0, 0, 0], ["As", "8c", 0, 0, 0.2202], ["F", "16e", 0.0506, 0.1398, 0.8601], ["F", "16e", 0.0553, 0.1456, 0.7087], ["F", "16e", 0.0756, 0.2075, 0.2169]], "relaxed_in": "r²SCAN", "starting_structure": "a guess, made by putting other elements into another crystal's structure, and relaxing or resizing it with learned potentials"}, "ground_state": {"method": "r²SCAN", "program": "dft", "energy_above_hull_meV_per_atom": 0, "magnetic_order": "none"}, "notes_on_the_results": {"notes": ["A polar vibration, at 16 cm⁻¹, is too near zero to tell whether the crystal would distort."]}, "run_times": {"this_property": ["r²SCAN DFPT Raman tensors and χ⁽²⁾ with their ground state (30 atoms, 2×2×2 k-mesh, 3×3×3 k-mesh for the density and further k-points of its own for the field's response): 44 s on 16 vCPUs (AMD EPYC)."]}}